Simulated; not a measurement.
{"formula": "BaSr2Hf2O7", "space_group": "I4/mmm", "property": "electric field gradients and quadrupole couplings", "method": {"name": "r²SCAN", "program": "dft", "known_error": "In our tests on 74 crystals, 83 quadrupole couplings of various elements lay typically 10% from the measured ones, and within 25% four times in five, though small ones can be far off."}, "notes": ["The gradients are for atoms at rest. Vzz is the tensor's principal value of largest size. A coupling is the size of eQVzz/h, for the isotope's tabulated quadrupole moment Q (Stone, IAEA, INDC(NDS)-0833, 2021). A site's number counts its element's sites in the structure's order.", "Spin–orbit coupling is left out, which can move the gradients at and beside Hf. In our tests it moved some heavy elements' by next to nothing, and Bi's in Bi₂Se₃ by over half.", "The remaining notes are on the crystal's structure and ground state.", "The gap in r²SCAN is typically 20 to 30% too narrow, by our tests."], "caution": "Some of these results are doubtful; see the notes after them.", "structure": {"cell": {"a": 4.137, "c": 21.031}, "sites": [["Ba", "2a", 0, 0, 0], ["Sr", "4e", 0, 0, 0.1869], ["Hf", "4e", 0, 0, 0.3986], ["O", "2b", 0, 0, 0.5], ["O", "4e", 0, 0, 0.301], ["O", "8g", 0, 0.5, 0.1008]], "relaxed_in": "r²SCAN", "starting_structure": "a calculated one, made by putting other elements into a structure from the Materials Project or the Crystallography Open Database and relaxing it with the learned potential PET-OMat"}, "values": {"sites": {"Ba": {"Vzz_1e21_V_per_m2": 2.89, "asymmetry": 0.0, "isotope": "137Ba", "quadrupole_coupling_size_MHz": 16.5, "highest_NQR_line_MHz": 8.25}, "Sr": {"Vzz_1e21_V_per_m2": -7.98, "asymmetry": 0.0, "isotope": "87Sr", "quadrupole_coupling_size_MHz": 58.9, "highest_NQR_line_MHz": 9.81}, "Hf": {"Vzz_1e21_V_per_m2": 0.26, "asymmetry": 0.0, "isotope": "177Hf", "quadrupole_coupling_size_MHz": 21.4, "highest_NQR_line_MHz": 4.58}, "O1": {"Vzz_1e21_V_per_m2": -0.143, "asymmetry": 0.0, "Vzz_axis": "along c (towards a neighbouring Hf)", "isotope": "17O", "quadrupole_coupling_size_MHz": 0.089, "highest_NQR_line_MHz": 0.027}, "O2": {"Vzz_1e21_V_per_m2": -2.87, "asymmetry": 0.0, "Vzz_axis": "along c (towards a neighbouring Hf)", "isotope": "17O", "quadrupole_coupling_size_MHz": 1.78, "highest_NQR_line_MHz": 0.533}, "O3": {"Vzz_1e21_V_per_m2": 0.81, "asymmetry": 0.87, "Vzz_axis": "at right angles to c", "isotope": "17O", "quadrupole_coupling_size_MHz": 0.5, "highest_NQR_line_MHz": 0.135}}}, "ground_state": {"method": "r²SCAN", "program": "dft", "energy_above_hull_meV_per_atom": 12, "magnetic_order": "none"}, "notes_on_the_results": {"notes": ["By Löwdin's projections, O1's p orbital along the axis of Vzz holds 1.67 electrons, and the two across it 1.67 each on average; O2's p orbital along the axis of Vzz holds 1.69 electrons, and the two across it 1.66 each on average; O3's p orbital along the axis of Vzz holds 1.67 electrons, and the two across it 1.67 each on average. These counts move charge from anions to cations, so they compare only between sites with like neighbours, and to about 0.03 electron. In our tests an imbalance of under 0.2 electron followed the gradient poorly.", "Where the asymmetry is near 1, Vzz's sign and axis say little."]}, "run_times": {"this_property": ["r²SCAN single point with electric field gradients (12 atoms, 243 k-points): 9 s on 4 vCPUs (AMD EPYC).", "r²SCAN single point (12 atoms, 243 k-points): 11 s on 4 vCPUs (AMD EPYC).", "Together these used 80 vCPU-seconds."]}}